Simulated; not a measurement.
{"formula": "Mo3Ir", "space_group": "Pm-3n", "property": "Bader charges", "method": {"name": "r²SCAN, with Bader's analysis of the density", "program": "our DFT code", "known_error": "In our tests on over 100 crystals, our DFT code's and VASP's mean charges of an element differed by 0.01 e in the median, and by about 0.3 e at most, in perchlorates, where our DFT code's match a calculation with all the electrons."}, "notes": ["A Bader charge is not an oxidation state: in a salt it's usually smaller, and in an alloy it also counts how the atoms share the space.", "Our own script averages the atoms' charges, and gives any maximum of the density on a bond between two like atoms of a non-metal or metalloid to those atoms.", "Electrons between the atoms, as in an electride, count as an atom's unless the density has a maximum there.", "The values leave out spin–orbit coupling."], "structure": {"cell": {"a": 4.967}, "sites": [["Mo", "6c", 0.25, 0, 0.5], ["Ir", "2a", 0, 0, 0]], "relaxed_in": "r²SCAN", "starting_structure": "a calculated one from the Materials Project"}, "values": {"mean_charges_e": {"Mo": 0.5, "Ir": -1.49}, "mean_basin_volumes_Å3": {"Mo": 14.0, "Ir": 19.2}}, "ground_state": {"method": "r²SCAN", "program": "our DFT code", "energy_above_hull_meV_per_atom": 75, "magnetic_order": "none"}, "run_times": {"this_property": ["Our DFT code, r²SCAN single point with Bader charges (8 atoms, 686 k-points): 16 s on 4 vCPUs (AMD EPYC)."]}}